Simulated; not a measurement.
{"formula": "Y5Si2B8", "space_group": "P4/mbm", "property": "electric field gradients and quadrupole couplings", "method": {"name": "r²SCAN", "program": "dft", "known_error": "In our tests on 74 crystals, 83 quadrupole couplings of various elements lay typically 10% from the measured ones, and within 25% four times in five, though small ones can be far off."}, "notes": ["The gradients are for atoms at rest. Vzz is the tensor's principal value of largest size. A coupling is the size of eQVzz/h, for the isotope's tabulated quadrupole moment Q (Stone, IAEA, INDC(NDS)-0833, 2021). A site's number counts its element's sites in the structure's order."], "caution": "Some of these results are doubtful; see the notes after them.", "values": {"sites": {"Y1": {"Vzz_1e21_V_per_m2": -4.62, "asymmetry": 0.0}, "Y2": {"Vzz_1e21_V_per_m2": -4.08, "asymmetry": 0.68}, "Si": {"Vzz_1e21_V_per_m2": -2.93, "asymmetry": 0.28}, "B1": {"Vzz_1e21_V_per_m2": -0.52, "asymmetry": 0.0, "Vzz_axis": "along c", "isotope": "11B", "quadrupole_coupling_size_MHz": 0.507, "highest_NQR_line_MHz": 0.253}, "B2": {"Vzz_1e21_V_per_m2": 0.71, "asymmetry": 0.6, "Vzz_axis": "along c", "isotope": "11B", "quadrupole_coupling_size_MHz": 0.701, "highest_NQR_line_MHz": 0.371}, "B3": {"Vzz_1e21_V_per_m2": -0.62, "asymmetry": 0.07, "Vzz_axis": "at right angles to c (towards a neighbouring B)", "isotope": "11B", "quadrupole_coupling_size_MHz": 0.608, "highest_NQR_line_MHz": 0.304}}}, "structure": {"cell": {"a": 7.238, "c": 8.119}, "sites": [["Y", "2a", 0, 0, 0], ["Y", "8k", 0.181, 0.681, 0.2763], ["Si", "4g", 0.3853, 0.8853, 0], ["B", "4e", 0, 0, 0.3391], ["B", "4h", 0.4091, 0.9091, 0.5], ["B", "8j", 0.0392, 0.1718, 0.5]], "relaxed_in": "r²SCAN", "starting_structure": "a calculated one from the Materials Project"}, "ground_state": {"method": "r²SCAN", "program": "dft", "energy_above_hull_meV_per_atom": 0, "magnetic_order": "none"}, "notes_on_the_results": {"notes": ["By Löwdin's projections, B1's p orbital along the axis of Vzz holds 0.94 electrons, and the two across it 0.79 each on average; B2's p orbital along the axis of Vzz holds 0.86 electrons, and the two across it 0.87 each on average; B3's p orbital along the axis of Vzz holds 0.87 electrons, and the two across it 0.81 each on average. These counts move charge from anions to cations, so they compare only between sites with like neighbours, and to about 0.03 electron. In our tests an imbalance of under 0.2 electron followed the gradient poorly.", "At Y1, Y2 and Si, a coarser mesh of k-points may change the gradient by up to a quarter, or by 0.04 × 10²¹ V/m² where it is small."]}, "run_times": {"this_property": ["r²SCAN single point with electric field gradients, 2 runs (30 atoms): 7 s (250 k-points) and 7 s (128 k-points) on 16 vCPUs (AMD EPYC).", "r²SCAN single point (30 atoms, 200 k-points): 11 s on 16 vCPUs (AMD EPYC).", "Together these used 6.7 vCPU-minutes."]}}